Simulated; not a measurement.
{"formula": "TmAsS", "space_group": "Pnma", "property": "Bader charges", "method": {"name": "r²SCAN, with Bader's analysis of the density", "program": "our DFT code", "known_error": "In our tests on ten compounds of lanthanides with 4f in the core, our DFT code's charge on the lanthanide was 0.03 to 0.08 e higher than VASP's, and no other element's differed by more."}, "notes": ["A Bader charge is not an oxidation state: in a salt it's usually smaller, and in an alloy it also counts how the atoms share the space.", "Our own script averages the atoms' charges, and gives any maximum of the density on a bond between two like atoms of a non-metal or metalloid to those atoms.", "Electrons between the atoms, as in an electride, count as an atom's unless the density has a maximum there.", "The remaining notes are on the crystal's structure and ground state.", "Tm is calculated as trivalent, with its 4f electrons held in the core, so their moment and levels are left out. Its PAW file is pslibrary's, regenerated with an added f projector that was set by agreement with VASP.", "Tm's empty 4f level may really lie below the conduction band, and narrow the gap."], "caution": "The crystal's structure or ground state is in some doubt; see the notes after the results.", "structure": {"cell": {"a": 16.728, "b": 3.768, "c": 3.791}, "sites": [["Tm", "4c", 0.1457, 0.25, 0.2365], ["As", "4c", 0.001, 0.25, 0.7227], ["S", "4c", 0.3127, 0.25, 0.2388]], "relaxed_in": "r²SCAN", "starting_structure": "a calculated one from the Materials Project"}, "values": {"mean_charges_e": {"Tm": 1.89, "As": -0.55, "S": -1.34}, "mean_basin_volumes_Å3": {"Tm": 14.1, "As": 21.6, "S": 24.0}}, "ground_state": {"method": "r²SCAN", "program": "our DFT code", "energy_above_hull_meV_per_atom": 0, "magnetic_order_without_4f_moments": "none"}, "notes_on_the_results": {"notes": ["The remaining notes are on the crystal's structure and ground state.", "Only estimates put some other structures of this formula higher, so one may still be lower. They rest partly on a stored DFT result in VASP's r²SCAN, shifted by a fit to the scale of our DFT code's r²SCAN, and partly on a structure that a learned potential relaxed, and DFT didn't.", "The ground state's bands, in r²SCAN, touch or overlap only slightly, and that functional can close a real gap."]}, "run_times": {"this_property": ["Our DFT code, r²SCAN single point with Bader charges (12 atoms, 180 k-points): 21 s on 4 vCPUs (AMD EPYC)."]}}